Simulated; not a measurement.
{"formula": "BaO", "space_group": "P6_3/mmc", "property": "orbital make-up of the electronic states", "method": {"name": "r²SCAN, with Löwdin's projections of the states", "program": "our DFT code", "known_error": "In our tests on 61 crystals, our DFT code and VASP agreed within 0.05 eV on a centre and 1 point on a share nine times in ten, but another choice of orbitals often changes a share by 10 to 60% of itself, and typically moves a centre by 0.1 eV, or by 0.3 for an early metal's d and 0.7 for a metal's p."}, "notes": ["Our DFT code projects the states on free atoms' orbitals, made orthogonal by Löwdin's method, and our own script averages over energy, so counts and shares are approximate.", "A shell's centre is the mean energy of the middle 80% of its filled states, over all its element's atoms, and its marks are the means around their 10% and 90% points. Its count includes its share of the bonds, so a formally empty shell has one too.", "What a shell has below the lowest energy that is counted, as in the 2s bands of N, O and F, is left out, so its count can be short.", "Energies are from the valence-band top, and states are counted down to −12 eV, or −17 for Ba 5p. A shell may have gaps between its marks, so its centre is a mean and needn't be a level. Weight in a distant band can pull a mark far out, and the centre too.", "The shares of the highest filled and the lowest empty state are means over any states that are degenerate with them. Those within 0.3 eV can differ, since a flatter band nearby can outweigh that state.", "The rest of the states lies in shells that aren't named, such as most elements' outer s, or in no orbital, as between the atoms. Most metals' empty p shells aren't projected on, so their neighbours' counts and shares take in part of that weight.", "The empty d shell of Ba is projected on for the shares, and not for the counts.", "The d shell of Ba is wide enough to take in part of the neighbours' states, so its weight in the filled states can be too high.", "These states are calculated without spin–orbit coupling, which would split Ba 5p.", "The remaining notes are on the crystal's structure and ground state.", "A real form can lie above another if it is made at high pressure or temperature. DFT can also misrank two forms, as r²SCAN puts rutile above anatase, and hcp Co above bcc.", "The gap in r²SCAN is typically 20 to 30% too narrow, by our tests."], "values": {"filled_shells": {"Ba 5p": {"electrons_per_atom": 5.9, "centre_eV": -11.05, "lower_mark_eV": -11.8, "upper_mark_eV": -10.6}, "O 2p": {"electrons_per_atom": 5.4, "centre_eV": -0.93, "lower_mark_eV": -1.7, "upper_mark_eV": -0.3}}, "shares_within_0.3_eV_of_the_valence_band_top_percent": {"O 2p": 90, "Ba 5d": 3, "the rest": 7}, "shares_within_0.3_eV_of_the_conduction_band_bottom_percent": {"Ba 5d": 91, "O 2p": 1, "the rest": 8}, "shares_of_the_highest_filled_state_percent": {"O 2p": 94, "the rest": 6}, "shares_of_the_lowest_empty_state_percent": {"Ba 5d": 93, "the rest": 7}}, "structure": {"cell": {"a": 3.787, "c": 6.617}, "sites": [["Ba", "2c", "1/3", "2/3", 0.25], ["O", "2a", 0, 0, 0]], "relaxed_in": "r²SCAN", "starting_structure": "a calculated one from the Materials Project"}, "ground_state": {"method": "r²SCAN", "program": "our DFT code", "energy_above_hull_meV_per_atom": 15, "magnetic_order": "none"}, "notes_on_the_results": {"notes": ["The highest energy at which Ba 5p holds most of the states is −10.53 eV, and the next band begins 8.50 eV above that.", "The remaining notes are on the crystal's structure and ground state.", "The crystal lies 15 meV per atom above another structure of this formula, a measured one (COD 9008599) in space group Fm-3m."]}, "run_times": {"this_property": ["Our DFT code, r²SCAN single point with density of states, 2 runs (4 atoms, 256 k-points, 2,601-point k-mesh for the density of states): 8 to 9 s each on 4 vCPUs (AMD EPYC).", "Of these, the runs added for the analysis of the shells used 36 vCPU-seconds.", "Of these, the runs added for the analysis of the band edges used 32 vCPU-seconds."]}}